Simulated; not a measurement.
{"formula": "Pr2Zn6Ge3", "space_group": "P-62m", "property": "optical response and colour of a metal", "method": {"name": "r²SCAN", "program": "our DFT code", "known_error": "In our tests on 21 metals, its reflectance near 633 nm missed the measured one by 4 percentage points in the median, but by 19 to 28 in copper, TiN and AuAl₂, and in an earlier test by 38 in VN."}, "notes": ["The spectrum is that of independent particles, without local fields or spin–orbit coupling. The free electrons' damping isn't calculated, but taken as 0.1 eV. The transitions between bands are smeared by 0.1 eV, and their lifetimes, which would smooth peaks and dips, are left out.", "A reflectance is a flat surface's at normal incidence, and the colour is that of its mirror reflection in daylight. They and ε are means over polarisations. The film is free-standing and has that mean ε, and the sunlight is AM1.5G. The sphere is far smaller than the wavelength, and a value for a range is a mean over photon energy.", "The 4f electrons of Pr are held in the core, so every transition from or to them is missing.", "The lowest plasmon is taken as the first energy at which ε₁ rises through zero with an ε₂ under 2, or under 5 if that zero is sharp. The strongest peak of energy loss can lie far higher. Over 8 eV ε₁ often grazes zero, so the plasmon can be many eV wide, and another zero could have counted. Its energy hasn't been tested against measurement.", "The remaining notes are on the crystal's structure and ground state.", "Pr is calculated as trivalent, with its 4f electrons held in the core, so their moment and levels are left out. Its PAW file is pslibrary's, regenerated with an added f projector that was set by agreement with VASP."], "values": {"unscreened_plasma_energy_of_free_electrons_eV": 1.79, "least_unscreened_plasma_energy_over_polarisations_eV": 1.62, "polarisation_of_plasmon_and_onset": "along c", "lowest_plasmon_eV": 14.25, "interband_onset_eV": null, "reflectance_percent": {"450 nm": 61, "550 nm": 61, "633 nm": 60, "650 nm": 60}, "permittivity_at_633_nm": {"ε1": 16, "ε2": 40}, "interband_ε2": {"0.5 eV": 8.0, "0.75 eV": 18, "1 eV": 22, "1.25 eV": 24, "1.5 eV": 28, "2 eV": 40, "3 eV": 22, "5 eV": 8.1}, "colour_CIELAB": {"L*": 83, "a*": -2, "b*": 0, "C*": 2}, "sunlight_absorbed_by_an_opaque_piece_percent": 42, "daylight_through_a_10_nm_film_percent": 10, "width_of_hyperbolic_range_eV": 0.0, "absorption_of_a_small_sphere_in_water_um2_per_um3": {"400 to 700 nm": 8.4, "700 to 1350 nm": 2.2}, "mean_interband_ε2_from_800_to_2500_nm": 21}, "structure": {"cell": {"a": 7.621, "c": 4.105}, "sites": [["Pr", "2c", "1/3", "2/3", 0], ["Zn", "3f", 0.1878, 0, 0], ["Zn", "3g", 0.7102, 0, 0.5], ["Ge", "3g", 0.3784, 0, 0.5]], "relaxed_in": "r²SCAN", "starting_structure": "a measured one from the Crystallography Open Database"}, "ground_state": {"method": "r²SCAN", "program": "our DFT code", "energy_above_hull_meV_per_atom": 0, "magnetic_order_without_4f_moments": "none"}, "notes_on_the_results": {"notes": ["The free electrons' plasma energy is 1.79 eV (1.6 across c and 2.1 along c). The plasmon is given for light polarised along c, where the crystal conducts best. That polarisation's ε₁ first rises through zero at 0.30 eV, but with an ε₂ of 22 that is too damped to count as a plasmon. The lowest zero that is sharp, or has little loss, is the plasmon at 14.25 eV.", "Up to 8 eV, the mean ε₂ of the transitions between bands has a local peak of 40 at 2.0 eV. For light polarised along c, the ε₂ of the transitions between bands is already over 1 at 0.3 eV, the lowest energy that is looked at, so no onset is given. A clear window, in which it stays under 1 just above the plasmon, is looked for only where the plasmon lies under 5 eV.", "At 633 nm, depending on the polarisation, it reflects 58% across c and 65% along c, a contrast of 7 points.", "The absorption of a small sphere of it in water has no strong, clear peak between 0.5 and 5 eV, but rises to 57 μm² per μm³ by 5 eV. The sphere's plasmon needs ε₁ near −3.5 and a small ε₂.", "From 2.26 eV to 2.43 eV, ε₁ is negative for one polarisation and positive for another. But to count as hyperbolic it has to be larger in size than ε₂ in both, and no such range is 0.05 eV wide. Within that stretch it comes nearest at 2.36 eV, where ε is 5.2 + 41i across c and −4.1 + 36i along c."]}, "run_times": {"this_property": ["Our DFT code, r²SCAN single point with independent-particle optics (11 atoms, 396 k-points, 71 empty bands): 48 min on 4 vCPUs (AMD EPYC)."]}}